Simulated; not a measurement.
{"material": "amorphous B₂Hf₂O₇ on GaP", "family": "amorphous insulators on silicon, germanium and other cubic channels", "design": {"channel": "GaP", "host": "Hf", "guest": "B", "share": 0.5, "nitrogen": 0}, "what": "one periodic stack of amorphous B₂Hf₂O₇ and GaP(001), with two interfaces", "formula": "Ga48Hf24B24O96P40", "method": "A stack is periodic, with two abrupt interfaces on GaP(001), and has no native oxide, interlayer, hydrogen or fixed charge. Both of the channel's faces end in Ga. The insulator has just enough extra anions to take the electrons of the faces' cut bonds. The insulator was melted and quenched between the faces by the learned potential PET-MAD, with every mass set to 25 u, under restraints that keep the channel whole, its back bonds free of anions, the anions apart and the film unpolarised. Then r²SCAN relaxed it for up to about eight steps at one k-point, with the channel's inner planes held, and lined up the two sides by the potentials at their atoms. The insulator's edges are medians over 6 cells of the glass alone, which PET-MAD quenched and r²SCAN relaxed. They are from PBE0 with 1/ε∞ of exact exchange, in one snapshot of PET-MAD's zero-point and 300 K vibrations. The channel's edges are HSE06's at r²SCAN's lattice, with the valence edge raised as spin–orbit coupling raises r²SCAN's. The code is our DFT code, but for the channel's lattice and spin–orbit shift and the glass's ε∞, which are VASP's.", "check_against_measurements": {"summary": "This method failed its check, against internal photoemission from one group on 12 channels and photoemission from seven groups on silicon. Between channels, a change in the insulator's conduction edge over the channel's valence edge was 0.68 eV off (root mean square), where 0.5 was allowed and predicting no change gives 0.70. A change of insulator was 0.69 eV off for electrons, against 0.64, and 0.87 for holes, against 0.92. Without silica, both were about twice as far off as predicting no change. Against internal photoemission, the conduction edges of insulators other than silica lay 0.5 eV too low on silicon, on average, and 0.5 eV too high on germanium. Barriers for holes were 0.7 eV too high on average, and Al₂O₃'s and HfO₂'s on silicon 0.9 to 2.3 eV too high. Nine of the alloy channels weren't compared, SiGe among them. The channel's gap, which the barrier for electrons subtracts, is unchecked, as are the density, the permittivity and the bonds.", "properties": {}}, "caveats": ["The potential feels no long-range field, and it sets where the ions near the interface end up, and so the interface's dipole. Melting eight pairs again in r²SCAN moved their mean barriers by up to 0.7 eV, and the standard errors leave that out.", "A stack has a gap if r²SCAN gives it over 0.3 eV at its one k-point. The others are averaged in, and the mean is unsound if they are the majority.", "By our own rule, a cell is partly crystallised if its cations' strongest Bragg peak is over half a perfect crystal's. Glassy ones have 0.15 to 0.4 of it, and some lie between.", "The hybrid's gaps of these glasses can miss those of real films by about 2 eV either way. Silica's is 9.9 eV against a measured 8.9 (Afanas'ev and Stesmans, 2000)."], "this_stack": {"electron_barrier_ev": 2.304, "hole_barrier_ev": 2.782, "r2scan_gap_at_one_k_point_ev": 2.364}, "mean_of_all_stacks": {"electron_barrier_ev": 2.254, "hole_barrier_ev": 2.831, "percent_with_a_gap": 100.0}, "partly_crystallised": false, "strongest_bragg_peak_of_the_cations": 0.2, "mean_atom_of_the_channel_faces": {"bonds_to_insulator_anions": 2.0, "bonds_to_insulator_cations": 0.0, "bonds_along_the_face": 0.0, "share_with_under_four_bonds": 0.0}, "largest_force_left_ev_angstrom": 0.117, "quench_ps": 13.8, "structure_from_learned_potential": {"lattice_angstrom": [[10.9, 0.0, 0.0], [0.0, 10.9, 0.0], [0.0, 0.0, 31.689]], "sites_fractional": [["Ga", 0.0411, 0.0365, 0.4325], ["Ga", 0.251, 0.2547, 0.4259], ["Ga", 0.9805, 0.4829, 0.4284], ["Ga", 0.268, 0.7575, 0.4319], ["Ga", 0.4717, 0.9751, 0.432], ["Ga", 0.7606, 0.2418, 0.4254], ["Ga", 0.486, 0.4864, 0.4261], ["Ga", 0.7042, 0.7174, 0.4315], ["P", 0.1212, 0.3783, 0.3853], ["P", 0.3738, 0.121, 0.3871], ["P", 0.1257, 0.8744, 0.3911], ["P", 0.3718, 0.6217, 0.3854], ["P", 0.6217, 0.364, 0.3873], ["P", 0.8868, 0.1191, 0.3854], ["P", 0.6186, 0.8708, 0.3888], ["P", 0.8636, 0.624, 0.3904], ["Ga", 0.0002, 0.2497, 0.3424], ["Ga", 0.2471, 0.9968, 0.3448], ["Ga", 0.9968, 0.7522, 0.3468], ["Ga", 0.2478, 0.5006, 0.3429], ["Ga", 0.4962, 0.244, 0.3437], ["Ga", 0.7505, 0.9952, 0.3453], ["Ga", 0.4993, 0.7478, 0.3437], ["Ga", 0.7463, 0.4968, 0.3446], ["P", 0.125, 0.125, 0.301], ["P", 0.375, 0.375, 0.301], ["P", 0.125, 0.625, 0.301], ["P", 0.375, 0.875, 0.301], ["P", 0.625, 0.125, 0.301], ["P", 0.875, 0.375, 0.301], ["P", 0.625, 0.625, 0.301], ["P", 0.875, 0.875, 0.301], ["Ga", 0.0, 0.0, 0.258], ["Ga", 0.25, 0.25, 0.258], ["Ga", 0.0, 0.5, 0.258], ["Ga", 0.25, 0.75, 0.258], ["Ga", 0.5, 0.0, 0.258], ["Ga", 0.75, 0.25, 0.258], ["Ga", 0.5, 0.5, 0.258], ["Ga", 0.75, 0.75, 0.258], ["P", 0.125, 0.375, 0.215], ["P", 0.375, 0.125, 0.215], ["P", 0.125, 0.875, 0.215], ["P", 0.375, 0.625, 0.215], ["P", 0.625, 0.375, 0.215], ["P", 0.875, 0.125, 0.215], ["P", 0.625, 0.875, 0.215], ["P", 0.875, 0.625, 0.215], ["Ga", 0.0, 0.25, 0.172], ["Ga", 0.25, 0.0, 0.172], ["Ga", 0.0, 0.75, 0.172], ["Ga", 0.25, 0.5, 0.172], ["Ga", 0.5, 0.25, 0.172], ["Ga", 0.75, 0.0, 0.172], ["Ga", 0.5, 0.75, 0.172], ["Ga", 0.75, 0.5, 0.172], ["P", 0.125, 0.125, 0.129], ["P", 0.375, 0.375, 0.129], ["P", 0.125, 0.625, 0.129], ["P", 0.375, 0.875, 0.129], ["P", 0.625, 0.125, 0.129], ["P", 0.875, 0.375, 0.129], ["P", 0.625, 0.625, 0.129], ["P", 0.875, 0.875, 0.129], ["Ga", 0.0048, 0.9969, 0.0862], ["Ga", 0.2485, 0.2484, 0.0858], ["Ga", 0.002, 0.5067, 0.0834], ["Ga", 0.2492, 0.7491, 0.0845], ["Ga", 0.5043, 0.9967, 0.0848], ["Ga", 0.7513, 0.2509, 0.0884], ["Ga", 0.5051, 0.4998, 0.0878], ["Ga", 0.7494, 0.75, 0.083], ["P", 0.1438, 0.3883, 0.0414], ["P", 0.3707, 0.1167, 0.0438], ["P", 0.1232, 0.8764, 0.0398], ["P", 0.3918, 0.6305, 0.0448], ["P", 0.6317, 0.3763, 0.0467], ["P", 0.8864, 0.1357, 0.0472], ["P", 0.6413, 0.8905, 0.0379], ["P", 0.8739, 0.6304, 0.0363], ["Ga", 0.9989, 0.2758, 0.0068], ["Ga", 0.2659, 0.984, 0.9967], ["Ga", 0.9709, 0.7908, 0.9943], ["Ga", 0.3139, 0.4797, 0.0001], ["Ga", 0.5003, 0.2506, 0.0088], ["Ga", 0.7658, 0.049, 0.9954], ["Ga", 0.5014, 0.7698, 0.0011], ["Ga", 0.7598, 0.4778, 0.9981], ["O", 0.045, 0.1637, 0.87], ["O", 0.0507, 0.8879, 0.8992], ["O", 0.3826, 0.8742, 0.875], ["Hf", 0.7614, 0.0765, 0.8049], ["Hf", 0.0284, 0.1506, 0.5207], ["O", 0.4085, 0.2146, 0.54], ["O", 0.392, 0.6651, 0.728], ["O", 0.7375, 0.1598, 0.4741], ["O", 0.519, 0.7947, 0.6201], ["Hf", 0.3824, 0.3317, 0.7775], ["O", 0.903, 0.2889, 0.5225], ["O", 0.8662, 0.364, 0.4518], ["O", 0.3661, 0.3698, 0.4549], ["O", 0.6092, 0.1348, 0.9811], ["O", 0.6191, 0.4173, 0.8707], ["O", 0.2002, 0.0182, 0.6914], ["O", 0.1064, 0.4507, 0.947], ["B", 0.5662, 0.3107, 0.8552], ["B", 0.2815, 0.6959, 0.7137], ["O", 0.6215, 0.0498, 0.7104], ["Hf", 0.9757, 0.038, 0.9209], ["Hf", 0.4097, 0.1032, 0.589], ["O", 0.7151, 0.2976, 0.5869], ["O", 0.6658, 0.6839, 0.7704], ["O", 0.5682, 0.5992, 0.6582], ["O", 0.1362, 0.0061, 0.7799], ["B", 0.8382, 0.7164, 0.5787], ["O", 0.8742, 0.2249, 0.8243], ["Hf", 0.3578, 0.3694, 0.5184], ["B", 0.0032, 0.5408, 0.8184], ["Hf", 0.0237, 0.0693, 0.7238], ["Hf", 0.3636, 0.7513, 0.9204], ["O", 0.0741, 0.4315, 0.7179], ["Hf", 0.0504, 0.737, 0.6861], ["O", 0.2864, 0.3564, 0.7176], ["Hf", 0.086, 0.3372, 0.8966], ["Hf", 0.0893, 0.8142, 0.7845], ["O", 0.1915, 0.7241, 0.8942], ["O", 0.0096, 0.436, 0.8436], ["O", 0.3666, 0.869, 0.4544], ["O", 0.4608, 0.1921, 0.7286], ["O", 0.4266, 0.622, 0.8767], ["O", 0.7374, 0.9659, 0.5067], ["Hf", 0.6127, 0.5886, 0.901], ["Hf", 0.8459, 0.4251, 0.5792], ["B", 0.8423, 0.3658, 0.4953], ["O", 0.9822, 0.014, 0.4849], ["Hf", 0.5685, 0.6166, 0.7232], ["O", 0.528, 0.7064, 0.9469], ["O", 0.365, 0.8578, 0.9753], ["O", 0.2529, 0.7318, 0.6718], ["O", 0.2055, 0.5022, 0.5278], ["B", 0.6593, 0.4207, 0.7587], ["O", 0.3136, 0.0129, 0.8243], ["O", 0.7208, 0.4681, 0.7241], ["B", 0.7664, 0.8494, 0.5144], ["Hf", 0.3123, 0.1735, 0.6883], ["O", 0.0075, 0.2175, 0.9495], ["O", 0.8804, 0.0476, 0.7622], ["O", 0.1636, 0.2969, 0.5354], ["Hf", 0.92, 0.9366, 0.6105], ["O", 0.5938, 0.792, 0.6875], ["O", 0.8711, 0.0464, 0.8645], ["O", 0.2026, 0.0578, 0.9476], ["O", 0.4661, 0.306, 0.8316], ["O", 0.596, 0.5947, 0.4555], ["O", 0.2126, 0.4861, 0.8858], ["O", 0.1736, 0.7, 0.7376], ["O", 0.6923, 0.5262, 0.9501], ["B", 0.8712, 0.2662, 0.9413], ["B", 0.9337, 0.1503, 0.852], ["O", 0.0155, 0.8697, 0.7262], ["O", 0.4095, 0.3598, 0.9787], ["O", 0.4128, 0.0096, 0.6575], ["O", 0.7618, 0.1973, 0.6506], ["O", 0.8949, 0.938, 0.97], ["B", 0.0908, 0.7773, 0.9139], ["O", 0.4954, 0.4793, 0.5281], ["O", 0.141, 0.165, 0.4582], ["B", 0.3194, 0.8951, 0.839], ["O", 0.8903, 0.5527, 0.7994], ["O", 0.9823, 0.0651, 0.5717], ["O", 0.7438, 0.7483, 0.4886], ["O", 0.2371, 0.2407, 0.9074], ["O", 0.043, 0.7219, 0.9483], ["O", 0.9102, 0.7389, 0.6116], ["O", 0.828, 0.8227, 0.5523], ["B", 0.6736, 0.0564, 0.4842], ["O", 0.8559, 0.3419, 0.9796], ["O", 0.7774, 0.6079, 0.569], ["Hf", 0.5844, 0.1115, 0.9184], ["B", 0.566, 0.1255, 0.7384], ["Hf", 0.2719, 0.6044, 0.84], ["B", 0.1595, 0.3444, 0.7164], ["Hf", 0.6318, 0.5951, 0.5201], ["O", 0.0927, 0.6275, 0.8155], ["O", 0.5549, 0.0438, 0.4746], ["O", 0.7771, 0.5818, 0.8659], ["O", 0.6299, 0.2044, 0.8667], ["O", 0.3293, 0.223, 0.6309], ["O", 0.5334, 0.4443, 0.755], ["O", 0.5049, 0.9459, 0.5699], ["O", 0.0722, 0.8692, 0.6408], ["Hf", 0.8119, 0.4098, 0.8448], ["B", 0.8612, 0.1697, 0.6733], ["O", 0.9229, 0.6229, 0.6981], ["O", 0.8989, 0.2396, 0.7064], ["O", 0.9277, 0.8081, 0.8094], ["O", 0.7493, 0.9393, 0.6265], ["O", 0.6299, 0.9502, 0.8992], ["Hf", 0.5976, 0.9675, 0.6569], ["B", 0.237, 0.0722, 0.7965], ["O", 0.0449, 0.528, 0.4788], ["O", 0.805, 0.1468, 0.9393], ["O", 0.6143, 0.1401, 0.7774], ["O", 0.6936, 0.9123, 0.8261], ["O", 0.2619, 0.1881, 0.7846], ["B", 0.2828, 0.1405, 0.926], ["B", 0.1561, 0.5693, 0.4917], ["Hf", 0.2562, 0.9111, 0.6445], ["O", 0.5835, 0.1388, 0.6172], ["O", 0.557, 0.738, 0.5481], ["B", 0.1992, 0.5144, 0.9288], ["O", 0.1325, 0.2211, 0.7089], ["O", 0.4072, 0.1158, 0.9249], ["O", 0.2623, 0.7986, 0.8169], ["O", 0.8771, 0.4329, 0.6393], ["B", 0.5263, 0.827, 0.576], ["O", 0.647, 0.7534, 0.8681], ["B", 0.563, 0.7202, 0.6526], ["Hf", 0.8956, 0.4429, 0.6995], ["Hf", 0.776, 0.7122, 0.8174], ["O", 0.8806, 0.3336, 0.9026], ["B", 0.6508, 0.8777, 0.8654], ["O", 0.0256, 0.4465, 0.5678], ["B", 0.6855, 0.2128, 0.6164], ["O", 0.3036, 0.482, 0.7983], ["O", 0.228, 0.654, 0.4751], ["O", 0.7139, 0.374, 0.7927], ["B", 0.1214, 0.4126, 0.5452], ["O", 0.2621, 0.9909, 0.5903], ["O", 0.7663, 0.4499, 0.5132], ["O", 0.9318, 0.0635, 0.6657], ["O", 0.2836, 0.5799, 0.9517]]}, "structure_after_r2scan": {"lattice_angstrom": [[10.9, 0.0, 0.0], [0.0, 10.9, 0.0], [0.0, 0.0, 31.689]], "sites_fractional": [["Ga", 0.0392, 0.0378, 0.4321], ["Ga", 0.251, 0.2565, 0.4267], ["Ga", 0.9795, 0.4836, 0.4286], ["Ga", 0.266, 0.76, 0.432], ["Ga", 0.472, 0.9759, 0.4334], ["Ga", 0.7594, 0.2418, 0.4261], ["Ga", 0.4867, 0.4902, 0.4277], ["Ga", 0.7054, 0.7223, 0.4335], ["P", 0.1212, 0.3796, 0.3856], ["P", 0.3753, 0.1227, 0.3882], ["P", 0.1247, 0.876, 0.391], ["P", 0.3713, 0.6233, 0.3861], ["P", 0.6213, 0.3664, 0.3883], ["P", 0.8859, 0.1211, 0.3854], ["P", 0.619, 0.8729, 0.3895], ["P", 0.8629, 0.6264, 0.3912], ["Ga", 0.0008, 0.2506, 0.3424], ["Ga", 0.2482, 0.9979, 0.3452], ["Ga", 0.9968, 0.7522, 0.3468], ["Ga", 0.2487, 0.5013, 0.343], ["Ga", 0.497, 0.2455, 0.344], ["Ga", 0.7504, 0.996, 0.3453], ["Ga", 0.4999, 0.7485, 0.3441], ["Ga", 0.7466, 0.4979, 0.3451], ["P", 0.125, 0.125, 0.301], ["P", 0.375, 0.375, 0.301], ["P", 0.125, 0.625, 0.301], ["P", 0.375, 0.875, 0.301], ["P", 0.625, 0.125, 0.301], ["P", 0.875, 0.375, 0.301], ["P", 0.625, 0.625, 0.301], ["P", 0.875, 0.875, 0.301], ["Ga", 0.0, 0.0, 0.258], ["Ga", 0.25, 0.25, 0.258], ["Ga", 0.0, 0.5, 0.258], ["Ga", 0.25, 0.75, 0.258], ["Ga", 0.5, 0.0, 0.258], ["Ga", 0.75, 0.25, 0.258], ["Ga", 0.5, 0.5, 0.258], ["Ga", 0.75, 0.75, 0.258], ["P", 0.125, 0.375, 0.215], ["P", 0.375, 0.125, 0.215], ["P", 0.125, 0.875, 0.215], ["P", 0.375, 0.625, 0.215], ["P", 0.625, 0.375, 0.215], ["P", 0.875, 0.125, 0.215], ["P", 0.625, 0.875, 0.215], ["P", 0.875, 0.625, 0.215], ["Ga", 0.0, 0.25, 0.172], ["Ga", 0.25, 0.0, 0.172], ["Ga", 0.0, 0.75, 0.172], ["Ga", 0.25, 0.5, 0.172], ["Ga", 0.5, 0.25, 0.172], ["Ga", 0.75, 0.0, 0.172], ["Ga", 0.5, 0.75, 0.172], ["Ga", 0.75, 0.5, 0.172], ["P", 0.125, 0.125, 0.129], ["P", 0.375, 0.375, 0.129], ["P", 0.125, 0.625, 0.129], ["P", 0.375, 0.875, 0.129], ["P", 0.625, 0.125, 0.129], ["P", 0.875, 0.375, 0.129], ["P", 0.625, 0.625, 0.129], ["P", 0.875, 0.875, 0.129], ["Ga", 0.0026, 0.0001, 0.0853], ["Ga", 0.2472, 0.2491, 0.0857], ["Ga", 0.0016, 0.5046, 0.0829], ["Ga", 0.2454, 0.7516, 0.0834], ["Ga", 0.5018, 0.9969, 0.0865], ["Ga", 0.7506, 0.2525, 0.0877], ["Ga", 0.5039, 0.4993, 0.0871], ["Ga", 0.7505, 0.7463, 0.0845], ["P", 0.1356, 0.3809, 0.0402], ["P", 0.3735, 0.1172, 0.0452], ["P", 0.1206, 0.8823, 0.037], ["P", 0.3841, 0.6259, 0.0444], ["P", 0.6297, 0.3752, 0.0446], ["P", 0.8804, 0.1354, 0.0455], ["P", 0.6286, 0.8767, 0.0412], ["P", 0.8716, 0.631, 0.036], ["Ga", 0.994, 0.2689, 0.0005], ["Ga", 0.2752, 0.9893, 0.9958], ["Ga", 0.9605, 0.7962, 0.9936], ["Ga", 0.3028, 0.4739, 0.0002], ["Ga", 0.4996, 0.2453, 0.0062], ["Ga", 0.7432, 0.026, 0.0043], ["Ga", 0.4934, 0.7595, 0.9998], ["Ga", 0.755, 0.4831, 0.9964], ["O", 0.0309, 0.1627, 0.8682], ["O", 0.0554, 0.9072, 0.91], ["O", 0.3757, 0.8631, 0.8724], ["Hf", 0.7448, 0.0745, 0.8029], ["Hf", 0.0255, 0.1562, 0.5191], ["O", 0.4055, 0.2184, 0.5403], ["O", 0.3695, 0.662, 0.7293], ["O", 0.7292, 0.1594, 0.4742], ["O", 0.428, 0.7666, 0.6148], ["Hf", 0.3658, 0.323, 0.7753], ["O", 0.8952, 0.2939, 0.5236], ["O", 0.8647, 0.3649, 0.4523], ["O", 0.3651, 0.3727, 0.456], ["O", 0.6094, 0.1193, 0.9808], ["O", 0.6114, 0.397, 0.8698], ["O", 0.1997, 0.0051, 0.6905], ["O", 0.0977, 0.4373, 0.9484], ["B", 0.5628, 0.2946, 0.8496], ["B", 0.2587, 0.6851, 0.7126], ["O", 0.6204, 0.0703, 0.7013], ["Hf", 0.9493, 0.0463, 0.9209], ["Hf", 0.4032, 0.1108, 0.5907], ["O", 0.6923, 0.3242, 0.5851], ["O", 0.6464, 0.6863, 0.7656], ["O", 0.5169, 0.596, 0.6564], ["O", 0.1252, 0.9903, 0.7783], ["B", 0.8399, 0.7188, 0.5819], ["O", 0.8624, 0.2209, 0.8218], ["Hf", 0.356, 0.3744, 0.5192], ["B", 0.9934, 0.5321, 0.8147], ["Hf", 0.0161, 0.0515, 0.7226], ["Hf", 0.3539, 0.7466, 0.9198], ["O", 0.0484, 0.4159, 0.7219], ["Hf", 0.0335, 0.733, 0.6783], ["O", 0.2625, 0.348, 0.7178], ["Hf", 0.0831, 0.3299, 0.8952], ["Hf", 0.0755, 0.7998, 0.7807], ["O", 0.1785, 0.7328, 0.8959], ["O", 0.0024, 0.4251, 0.8381], ["O", 0.3637, 0.8715, 0.4548], ["O", 0.4494, 0.1941, 0.725], ["O", 0.4131, 0.6118, 0.8766], ["O", 0.7404, 0.9729, 0.5119], ["Hf", 0.5994, 0.5772, 0.8981], ["Hf", 0.8425, 0.4309, 0.5785], ["B", 0.8391, 0.3721, 0.4955], ["O", 0.9758, 0.0189, 0.484], ["Hf", 0.5439, 0.614, 0.7199], ["O", 0.5194, 0.6964, 0.9457], ["O", 0.3616, 0.8525, 0.9747], ["O", 0.2347, 0.7201, 0.6707], ["O", 0.2038, 0.5069, 0.5282], ["B", 0.6391, 0.4204, 0.7545], ["O", 0.3017, 0.0025, 0.8227], ["O", 0.6966, 0.4714, 0.7197], ["B", 0.7675, 0.8549, 0.518], ["Hf", 0.2971, 0.1661, 0.6866], ["O", 0.022, 0.199, 0.9479], ["O", 0.8705, 0.0499, 0.7604], ["O", 0.1595, 0.3015, 0.5342], ["Hf", 0.9241, 0.9446, 0.6097], ["O", 0.5508, 0.7974, 0.6765], ["O", 0.8608, 0.0403, 0.8614], ["O", 0.242, 0.0781, 0.9491], ["O", 0.4614, 0.294, 0.8264], ["O", 0.594, 0.6022, 0.4569], ["O", 0.1883, 0.4943, 0.8868], ["O", 0.1491, 0.6845, 0.7348], ["O", 0.6856, 0.5192, 0.947], ["B", 0.8365, 0.293, 0.9351], ["B", 0.923, 0.1451, 0.8488], ["O", 0.0029, 0.8613, 0.7215], ["O", 0.4036, 0.3577, 0.9791], ["O", 0.4065, 0.0188, 0.6564], ["O", 0.7954, 0.1778, 0.6258], ["O", 0.8673, 0.9433, 0.9698], ["B", 0.0812, 0.7857, 0.9169], ["O", 0.4932, 0.4859, 0.5274], ["O", 0.1397, 0.1659, 0.4581], ["B", 0.3083, 0.8846, 0.8373], ["O", 0.8792, 0.5455, 0.7959], ["O", 0.9898, 0.0684, 0.57], ["O", 0.7418, 0.7563, 0.4914], ["O", 0.2413, 0.2467, 0.9016], ["O", 0.0187, 0.7208, 0.9466], ["O", 0.9146, 0.7364, 0.6149], ["O", 0.8312, 0.8259, 0.5558], ["B", 0.6718, 0.0546, 0.4869], ["O", 0.8505, 0.3464, 0.9755], ["O", 0.7762, 0.6139, 0.5709], ["Hf", 0.6027, 0.1147, 0.915], ["B", 0.5571, 0.1286, 0.7322], ["Hf", 0.258, 0.5983, 0.8395], ["B", 0.1359, 0.3318, 0.7169], ["Hf", 0.6295, 0.6019, 0.5215], ["O", 0.08, 0.622, 0.8143], ["O", 0.5538, 0.0298, 0.4789], ["O", 0.7549, 0.5737, 0.8596], ["O", 0.632, 0.1868, 0.8561], ["O", 0.3128, 0.224, 0.6293], ["O", 0.5126, 0.4436, 0.7526], ["O", 0.5232, 0.9404, 0.5847], ["O", 0.0782, 0.8741, 0.6356], ["Hf", 0.8042, 0.4055, 0.8383], ["B", 0.8593, 0.1697, 0.6629], ["O", 0.911, 0.6208, 0.6972], ["O", 0.8587, 0.2478, 0.6954], ["O", 0.9126, 0.7993, 0.805], ["O", 0.7577, 0.9243, 0.632], ["O", 0.6262, 0.9466, 0.8978], ["Hf", 0.5972, 0.974, 0.6505], ["B", 0.2257, 0.0582, 0.7941], ["O", 0.0443, 0.5276, 0.4791], ["O", 0.7869, 0.1758, 0.9306], ["O", 0.5993, 0.1233, 0.7722], ["O", 0.6833, 0.9057, 0.8243], ["O", 0.2495, 0.1737, 0.781], ["B", 0.3038, 0.1594, 0.9236], ["B", 0.1546, 0.5722, 0.4918], ["Hf", 0.2647, 0.899, 0.6414], ["O", 0.584, 0.1495, 0.615], ["O", 0.5508, 0.7403, 0.5525], ["B", 0.1816, 0.5128, 0.9304], ["O", 0.1112, 0.2095, 0.7071], ["O", 0.4306, 0.151, 0.9195], ["O", 0.2482, 0.7889, 0.8157], ["O", 0.8705, 0.44, 0.6381], ["B", 0.5012, 0.8186, 0.5806], ["O", 0.632, 0.7474, 0.8664], ["B", 0.4992, 0.7153, 0.6482], ["Hf", 0.8769, 0.4415, 0.6987], ["Hf", 0.757, 0.7101, 0.8131], ["O", 0.8749, 0.3538, 0.8998], ["B", 0.6407, 0.8716, 0.864], ["O", 0.0245, 0.4509, 0.5685], ["B", 0.6858, 0.2215, 0.6085], ["O", 0.2873, 0.4686, 0.8008], ["O", 0.2232, 0.6601, 0.4758], ["O", 0.6985, 0.3701, 0.7872], ["B", 0.1184, 0.4169, 0.5449], ["O", 0.2712, 0.9845, 0.5877], ["O", 0.7657, 0.4607, 0.5121], ["O", 0.9367, 0.0654, 0.6636], ["O", 0.2669, 0.579, 0.9528]]}, "definitions": "The barrier for holes is the channel's valence edge less the insulator's, and that for electrons is the insulator's conduction edge less the channel's. By our own rule, the glass's valence edge passes over one filled level for every 20 anions, which in oxides usually puts it 0.2 to 0.7 eV under the highest, and with nitrogen can put it further. Its conduction edge passes over up to as many empty levels that are spread over fewer than ten atoms.", "run_times": ["r²SCAN and HSE06 on the channel's crystal in our DFT code (8 atoms): 15 s on 16 vCPUs (AMD EPYC).", "melt, quench and vibrations of the glass with PET-MAD, 6 runs (110 atoms): 899 to 1,088 s each on 4 vCPUs (Intel Xeon).", "r²SCAN relaxation of the glass in our DFT code, 6 runs (110 atoms): 247 to 1,365 s each on 16 vCPUs (AMD EPYC, Intel Xeon).", "levels of the glass in our DFT code, once with HSE06 and twice with dielectric-dependent PBE0, 6 runs (110 atoms): 320 to 625 s each on 16 vCPUs (AMD EPYC, Intel Xeon).", "melt and quench of the insulator on the channel with PET-MAD, 10 runs (232 atoms): 1,276 to 3,307 s each on 16 vCPUs (AMD EPYC).", "r²SCAN relaxation of the stack in our DFT code, 10 runs (232 atoms): 201 to 681 s each on 16 vCPUs (AMD EPYC, Intel Xeon)."]}